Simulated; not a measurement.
{"formula": "Sc2SiS", "space_group": "Cmcm", "property": "band gap", "method": {"name": "HSE06, without phonons or spin–orbit coupling", "program": "dft", "known_error": "In our tests HSE06 closed several narrow gaps, of up to 0.3 eV, and an optical one of 0.75 eV. A zero can also be false where the real crystal has a lower symmetry."}, "notes": ["The calculation keeps the crystal's symmetry, so it could miss a gap that needs orbitals or charges to order, or atoms to pair."], "structure": {"cell": {"a": 3.81, "b": 20.342, "c": 3.697}, "sites": [["Sc", "4c", 0, 0.0663, 0.25], ["Sc", "4c", 0, 0.3228, 0.25], ["Si", "4c", 0, 0.4586, 0.25], ["S", "4c", 0, 0.1918, 0.25]], "relaxed_in": "r²SCAN", "starting_structure": "a calculated one from the Alexandria database"}, "values": {"band_gap_eV": 0.0}, "ground_state": {"method": "r²SCAN", "program": "dft", "energy_above_hull_meV_per_atom": 0, "band_gap_eV": 0.0, "magnetic_order": "none"}, "run_times": {"this_property": ["HSE06 single point with band energies (8 atoms, 100 k-points, bands at 11 k-points): 1.7 min on 16 vCPUs (AMD EPYC)."]}}